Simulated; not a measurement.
{"formula": "Y6SbTe2Se3", "space_group": "C2/m", "property": "relaxed structure and formation energy", "method": {"name": "r²SCAN+rVV10", "program": "dft"}, "notes": ["A learned potential took the relaxation's first steps, and DFT finished it. No distortion of lower symmetry was looked for, except any that an order of spins or orbitals brings, so the crystal may be unstable against one.", "The values with spin–orbit coupling rest on a further run, with no atom moved. All the others leave it out.", "The hull is built from a list of measured and predicted phases of these elements, in the same method. Most of those were relaxed by a learned potential and then loosely by DFT, which in a few left the potential's cell as it was.", "In our tests the cohesive energies of 22 transition metals missed by 0.4 eV per atom on average, and a compound carries its elements' errors in proportion.", "The states at the Fermi level are averaged over about 0.1 eV.", "A label such as Y1 counts that element's sites, in the structure's order.", "Our list of phases has no other structure of this formula, so none was compared."], "structure": {"cell": {"a": 7.273, "b": 12.573, "c": 7.322, "beta": 109.3}, "sites": [["Y", "4i", 0.23, 0, 0.7206], ["Y", "8j", 0.2464, 0.3372, 0.7234], ["Sb", "2a", 0, 0, 0], ["Te", "4g", 0, 0.3343, 0], ["Se", "2d", 0, 0.5, 0.5], ["Se", "4h", 0, 0.1707, 0.5]], "relaxed_in": "r²SCAN+rVV10", "before_relaxation": {"source": "a calculated one from the Alexandria database", "space_group": "C2/m", "cell": {"a": 7.301, "b": 12.646, "c": 7.385, "beta": 109.23}, "sites": [["Y", "4i", 0.2309, 0, 0.7205], ["Y", "8j", 0.2455, 0.3374, 0.7226], ["Sb", "2a", 0, 0, 0], ["Te", "4g", 0, 0.334, 0], ["Se", "2d", 0, 0.5, 0.5], ["Se", "4h", 0, 0.1701, 0.5]]}}, "values": {"formation_energy_eV_per_atom": -1.785, "energy_above_hull_meV_per_atom": 27, "cohesive_energy_eV_per_atom": 5.28, "band_gap_eV": 0.0, "states_at_fermi_level_per_eV_per_atom": 0.39, "unenhanced_sommerfeld_coefficient_mJ_per_K2_per_mol_of_atoms": 0.92, "density_g_per_cm3": 6.03, "volume_Å3_per_atom": 26.33, "magnetic_order": "none", "formation_energy_with_spin_orbit_eV_per_atom": -1.781, "band_gap_with_spin_orbit_eV": 0.0, "states_at_fermi_level_with_spin_orbit_per_eV_per_atom": 0.39, "dimensions_of_bonding": 3, "is_polar": false, "nearest_neighbours_Å": {"Y–Se": 2.84, "Y–Sb": 3.04, "Y–Te": 3.11}, "neighbours": {"Y1": "3 Se (2 at 2.87 and 1 at 2.93 Å), 1 Sb at 3.04 Å and 2 Te at 3.12 Å", "Y2": "3 Se (1 at 2.84, 1 at 2.85 and 1 at 2.89 Å), 1 Sb at 3.04 Å and 2 Te at 3.11 and 3.12 Å", "Sb": "6 Y at 3.04 Å [octahedron, angles 84 to 96°]", "Te": "6 Y (2 at 3.11 and 4 at 3.12 Å)", "Se1": "6 Y (4 at 2.85 and 2 at 2.93 Å)", "Se2": "6 Y (2 at 2.84, 2 at 2.87 and 2 at 2.89 Å)"}, "shortest_distances_of_other_pairs_Å": {"Y–Y": 3.81}, "lowest_mixture_of_other_formulas": [{"formula": "Y2TeSe", "space_group": "P6_3/mmc", "share_of_atoms": 0.583, "formation_energy_eV_per_atom": -1.85, "structure_is_by_analogy": true}, {"formula": "YSe", "space_group": "Fm-3m", "share_of_atoms": 0.208, "formation_energy_eV_per_atom": -2.041, "structure_is_from": "the Materials Project"}, {"formula": "Y5Sb4Te", "space_group": "I4/m", "share_of_atoms": 0.208, "formation_energy_eV_per_atom": -1.477, "structure_is_by_analogy": true}], "energy_above_that_mixture_meV_per_atom": 27}, "notes_on_the_results": {"notes": ["Through its 2 Te and 3 Se, each Y shares edges with 8 Y, and corners with 9 Y (Y–Se/Te–Y 91 to 180°). That count leaves out Sb.", "The formation energy is relative to hcp Y (ferromagnetic in r²SCAN+rVV10, unlike the real metal; the moments lower that metal by about 40 meV per Y atom), rhombohedral Sb, trigonal Te and trigonal Se.", "No lower state came from starting with parallel spins."], "on_the_method": {"known_error": "On compounds with a large volume per atom in our tests, it missed measured formation enthalpies by 0.06 eV per atom and volumes by 1.7% on average. Its competing phases and elements may have used any of our builds. Put on one zero, their energies agreed within 0.13 meV per atom in nine of ten, but about one magnetic run in fifty ended in another state."}}, "run_times": {"relaxation_and_ground_state": ["The learned potential PET-MAD, first guess at the structure, which DFT may not use (12 atoms): 7 s on 4 vCPUs (AMD EPYC).", "r²SCAN+rVV10 single point, 2 runs (12 atoms): 14 s (96 k-points, light settings) and 16 s (36 k-points, spin-polarised) on 4 vCPUs (AMD EPYC).", "r²SCAN+rVV10 single point, 3 runs (12 atoms): from 10 s (96 k-points, spin-polarised, light settings) to 13 s (288 k-points) on 16 vCPUs (AMD EPYC), summing to 35 s.", "r²SCAN+rVV10 relaxation (12 atoms, 5×5×5 k-mesh, 5 steps): 14 s on 16 vCPUs (AMD EPYC).", "r²SCAN+rVV10 single point with band energies (12 atoms, 160 k-points, bands at 241 k-points): 21 s on 16 vCPUs (AMD EPYC).", "r²SCAN+rVV10 single point with density of states (12 atoms, 63 k-points, 504-point k-mesh for the density of states): 13 s on 16 vCPUs (AMD EPYC).", "r²SCAN+rVV10+SOC single point with density of states (12 atoms, 63 k-points, 504-point k-mesh for the density of states): 48 s on 16 vCPUs (AMD EPYC).", "Together these used 37 vCPU-minutes."]}}